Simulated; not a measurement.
{"formula": "C6H8MnN8O4", "space_group": "Pnnm", "property": "refractive index and optical absorption", "method": {"name": "r²SCAN+rVV10 by independent particles, moved to HSE06's gap, without excitons, local fields, phonons or spin–orbit coupling", "program": "dft", "known_error": "We have no test on magnets, and in our tests on 54 other crystals with direct gaps over 1.2 eV, it missed the refractive index measured below the gap by 3% on average."}, "notes": ["The onsets share the error of HSE06's gap. In our tests on eight chalcogenides of divalent manganese, HSE06 missed the measured gap by 0.3 eV on average, and was about 1 eV too narrow in the one oxide.", "The remaining notes are on the crystal's structure and ground state.", "Without a U, the gap in r²SCAN+rVV10 of a compound with moments on an open d shell can be several times too narrow.", "r²SCAN+rVV10 can choose the wrong magnetic order, or give one to a crystal that really has none."], "caution": "Some of these results are doubtful; see the notes after them.", "structure": {"cell": {"a": 5.598, "b": 14.326, "c": 7.051}, "sites": [["Mn", "2a", 0, 0, 0], ["C", "4f", 0, 0.5, 0.3899], ["C", "4g", 0.1597, 0.2944, 0], ["C", "4g", 0.1608, 0.7902, 0], ["O", "8h", 0.1976, 0.4898, 0.3086], ["N", "4g", 0.0239, 0.1534, 0], ["N", "4g", 0.0839, 0.7012, 0], ["N", "4g", 0.2287, 0.2069, 0], ["N", "4g", 0.2398, 0.6248, 0], ["H", "4g", 0.2758, 0.3546, 0], ["H", "4g", 0.3484, 0.8082, 0], ["H", "8h", 0.2058, 0.5847, 0.1165]], "relaxed_in": "r²SCAN+rVV10", "starting_structure": "a measured one from the Crystallography Open Database"}, "values": {"refractive_index_at_long_wavelengths": 1.61, "electronic_permittivity": 2.61, "refractive_index_at_589_nm": 1.63, "refractive_index_at_589_nm_by_polarisation": {"along a": 1.74, "along b": 1.66, "along c": 1.49}, "birefringence_at_long_wavelengths": 0.238, "birefringence_at_589_nm": 0.254, "abbe_number": 46, "onset_of_direct_absorption_at_1_per_μm_eV": 3.5, "onset_above_band_gap_eV": 0.0, "onset_of_direct_absorption_at_10_per_μm_eV": 5.3, "direct_absorption_at_589_nm_per_μm": 0, "efficiency_of_an_ideal_solar_cell_0.5_μm_thick_by_direct_absorption_percent": 0.4}, "ground_state": {"method": "r²SCAN+rVV10", "program": "dft", "energy_above_hull_meV_per_atom": 259, "magnetic_order": "antiferromagnetic"}, "notes_on_the_results": {"notes": ["Every transition is moved up by 1.79 eV, which makes the least direct gap 3.50 eV, as in HSE06. That is also its band gap.", "The transition across r²SCAN+rVV10's least direct gap is forbidden or nearly so: its Kane energy 2|p|²/m is under 0.01 eV. No transition at that point up to 3.0 eV higher has a mean Kane energy of 1 eV.", "Some polarisation reaches 1 per μm at 3.50 eV, and each has done so by 4.98 eV. But they don't all reach it at once until 5.98 eV. By axis, it is first reached at 3.50 eV along a, 3.51 eV along b and 4.97 eV along c.", "Up to 10 eV, the mean ε₂, smoothed, has peaks of 0.57 at 5.4 eV and 3.7 at 8.3 eV.", "The shift exceeds the gap that it corrects, so the strength of the absorption near the edge is uncertain. Where that absorption is strong, the index is uncertain too, even at long wavelengths. In a magnet one shift for all transitions is crude, and those within an ion's own shell, which colour many such crystals, are missing. Local fields would lower the index and the absorption most for light polarised perpendicular to its chains."]}, "run_times": {"this_property": ["HSE06 single point with band energies (108 atoms, 4 k-points, bands at 6 k-points, spin-polarised): 4.6 min on 32 vCPUs (Intel Xeon).", "r²SCAN+rVV10 single point with independent-particle optics, 2 runs (108 atoms, 32 k-points, spin-polarised): 3.9 min (1 k-point for the optics, 161 empty bands) and 87 min (287 empty bands) on 16 vCPUs (AMD EPYC).", "Together these used 27 vCPU-hours."]}}